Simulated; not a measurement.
{"material": "amorphous As₃₁Ge₁₆Se₅₃", "family": "infrared chalcogenide glasses", "design": {"base": "Se", "second": "As", "second_percent": 31, "third": "Ge", "third_percent": 16, "fourth": null, "fourth_percent": 0}, "nominal_atomic_percent": {"As": 31.0, "Ge": 16.0, "Se": 53.0}, "method": "One cell of this glass, which learned potentials quenched from the melt and DFT then relaxed. One cell's values scatter about the glass's. The melts were cooled under a load, which was chosen to bring six trial glasses near their measured densities. So fast a quench leaves more disorder than a real glass has, and the composition may really crystallise or unmix. VASP then calculated the cells in r²SCAN+rVV10 at one k-point, without spin. A cell counts as relaxed if no force is over 0.15 eV/Å. A learned potential proposes how the ions follow a strain or a field, and directions in which it slides are pinned. That can leave one cell's modulus a fifth too high. The moduli are Voigt's averages, an upper bound. Neighbours are counted within 0.4 Å of the sum of their covalent radii but not across four-membered rings, and their means are over the atoms. The mean bond length averages each kind of bond's median. The formation energy is from the elements' crystals and molecules, whose runs had their own cutoff and k-meshes, with no correction. The electrons' responses are plain r²SCAN's. The spectrum is of independent electrons on a finer mesh, with the empty bands raised by HSE06's shift. Tauc's line is fitted where α is 100,000 to 400,000 per cm. The index is at 1550 nm, from that spectrum alone. The index leaves out the defects' absorption, below the Tauc gap or under 0.25 eV in r²SCAN. A nearly gapless cell's index can be a fifth from the others'.", "check_against_measurements": {"summary": "Against measurements on chalcogenide films and glasses, this method's mean error, and its root-mean-square error in a change, were: density 3% low and 4% (32 cases, and 1 with no value); Young's modulus 14% low and 20% (32 cases); index 7% high and 11% (18 cases); dielectric constant κ 4% high and 24% (8 cases, and 2 with no value); Tauc gap 22% low and 29% (27 cases). Over amorphous materials of all sorts, they were 1% high and 2% for 50 bond lengths, and 1% high and 13% for 53 coordination numbers. Between like materials the Tauc gap did no better than predicting no change. There were too few cases to judge dielectric constant κ. No formation energy or thermal conductivity was compared.", "properties": {"density": {"bar": "met", "least_change_taken_as_resolved": "10%"}, "Young's modulus": {"bar": "missed, with an error in a change of 20%, against a bar of 13% and 44% for predicting no change", "least_change_taken_as_resolved": "22%"}, "refractive index": {"bar": "missed, with an error in a change of 11%, against a bar of 3.5% and 22% for predicting no change", "least_change_taken_as_resolved": "13%"}, "mean bond length": {"bar": "missed, with an error in a change of 2.7% among films, against a bar of 2% and 22% for predicting no change", "least_change_taken_as_resolved": "4%"}, "mean coordination number": {"bar": "missed, with an error in a change of 13% (15% among films), against a bar of 10% and 69% for predicting no change", "least_change_taken_as_resolved": "17%"}}, "failed": {"Tauc gap, between like materials": "an error in a change of 29%, against a bar of 9% and 24% for predicting no change"}}, "atoms_in_the_cell": {"As": 30, "Ge": 16, "Se": 52}, "density_g_per_cm3": 4.369, "youngs_modulus_gpa": 16.086, "mean_coordination": 2.633, "mean_bond_length_angstrom": 2.424, "formation_energy_ev_per_atom": -0.087, "bulk_modulus_gpa": 13.624, "shear_modulus_gpa": 6.171, "failures": [], "structure_from_the_learned_potential": {"cubic_cell_side_angstrom": 14.102, "positions_angstrom": {"As": [[8.73, 0.5, 2.67], [10.026, 6.716, 5.543], [11.153, 7.184, 2.09], [10.866, 6.138, 9.18], [2.293, 8.264, 13.776], [1.893, 12.344, 11.532], [12.67, 1.447, 0.6], [1.286, 1.761, 12.478], [11.442, 3.548, 1.086], [7.417, 0.371, 7.071], [12.715, 11.073, 11.888], [8.573, 8.247, 0.385], [1.685, 7.156, 3.484], [11.233, 8.597, 6.581], [7.836, 11.357, 5.769], [8.835, 2.167, 5.905], [11.455, 0.902, 7.773], [1.47, 12.623, 8.032], [7.724, 5.805, 11.339], [3.628, 10.763, 12.3], [2.32, 2.659, 0.652], [6.152, 8.671, 0.031], [2.537, 6.676, 7.499], [10.722, 4.906, 7.045], [10.619, 0.206, 12.501], [13.919, 1.473, 7.935], [4.047, 10.017, 7.579], [2.628, 13.98, 13.136], [4.352, 1.229, 11.209], [0.431, 2.048, 2.252]], "Ge": [[10.141, 10.54, 9.396], [6.406, 0.815, 13.905], [0.925, 13.917, 4.892], [8.553, 13.734, 11.127], [8.928, 9.893, 2.167], [10.693, 12.728, 0.295], [10.698, 4.146, 12.893], [3.361, 7.333, 5.23], [13.358, 6.258, 13.155], [1.459, 10.475, 5.067], [4.38, 2.304, 2.152], [6.138, 2.378, 9.753], [4.809, 5.685, 0.766], [3.436, 4.279, 5.166], [11.643, 12.719, 6.817], [12.699, 4.671, 9.98]], "Se": [[6.519, 13.163, 12.302], [3.247, 12.925, 9.554], [2.832, 13.387, 6.236], [1.586, 10.121, 7.642], [2.63, 10.54, 0.406], [11.076, 6.473, 12.617], [11.724, 5.923, 4.033], [13.369, 12.193, 5.173], [10.032, 12.112, 5.087], [5.097, 5.854, 4.595], [5.635, 1.879, 7.415], [9.208, 8.941, 7.895], [12.368, 13.383, 11.208], [12.511, 11.244, 0.173], [8.58, 11.926, 0.956], [4.431, 7.863, 8.473], [5.178, 7.707, 2.006], [5.219, 2.646, 12.965], [8.82, 6.483, 1.968], [5.366, 0.131, 1.809], [13.925, 3.874, 8.1], [13.989, 8.338, 14.062], [12.58, 7.539, 8.283], [1.346, 13.928, 2.548], [3.405, 4.43, 7.536], [6.086, 3.975, 1.767], [0.106, 8.457, 4.749], [11.147, 1.785, 5.577], [8.4, 2.685, 3.624], [6.543, 13.362, 5.141], [3.967, 2.077, 4.486], [11.043, 9.413, 3.087], [13.504, 4.78, 0.972], [2.51, 5.057, 0.428], [4.184, 9.551, 5.189], [6.263, 4.865, 9.733], [8.326, 4.022, 12.786], [11.376, 0.054, 2.184], [8.431, 4.107, 7.187], [7.254, 9.945, 3.876], [2.551, 8.772, 11.437], [2.584, 2.793, 10.761], [8.448, 1.716, 9.959], [8.603, 1.51, 0.484], [10.532, 10.001, 11.655], [12.258, 11.113, 8.456], [0.433, 5.678, 11.188], [0.135, 1.937, 5.582], [8.392, 12.134, 9.317], [1.271, 4.92, 4.339], [11.845, 2.851, 11.216], [5.693, 6.683, 12.744]]}}, "structure_relaxed_by_dft": {"cubic_cell_side_angstrom": 14.189, "positions_angstrom": {"As": [[8.221, 0.433, 2.724], [9.924, 6.461, 5.897], [11.196, 7.03, 2.41], [11.309, 6.475, 9.448], [2.326, 8.122, 13.514], [1.759, 12.437, 11.46], [12.781, 1.399, 0.467], [1.089, 1.722, 12.289], [11.481, 3.454, 1.047], [7.69, 0.677, 7.009], [12.739, 11.166, 11.771], [8.592, 8.21, 0.627], [1.948, 7.046, 3.379], [11.135, 8.53, 6.628], [8.018, 11.613, 5.798], [8.641, 2.707, 5.87], [11.316, 1.076, 7.69], [1.418, 12.717, 7.96], [7.985, 5.713, 10.683], [3.484, 10.753, 11.962], [2.284, 2.454, 0.241], [6.164, 8.78, 0.221], [2.683, 6.874, 7.463], [10.606, 4.876, 7.698], [10.592, 0.095, 12.553], [13.835, 1.548, 7.865], [4.068, 10.215, 7.479], [2.474, 14.084, 13.122], [4.342, 1.043, 11.371], [0.461, 2.13, 1.976]], "Ge": [[10.119, 10.683, 9.396], [6.517, 0.734, 14.022], [0.852, 14.139, 4.843], [8.471, 13.668, 11.302], [9.084, 9.927, 2.305], [10.907, 12.786, 0.312], [10.728, 4.247, 12.969], [3.587, 7.341, 5.172], [13.519, 6.224, 13.412], [1.493, 10.421, 4.953], [4.38, 2.463, 2.278], [6.037, 2.292, 9.97], [4.792, 5.709, 0.631], [3.841, 4.293, 5.321], [11.643, 12.967, 6.778], [12.944, 4.769, 10.146]], "Se": [[6.518, 13.026, 12.583], [3.196, 12.955, 9.517], [2.762, 13.567, 6.189], [1.606, 10.211, 7.572], [2.925, 10.334, 0.103], [11.256, 6.556, 12.889], [11.682, 5.758, 4.4], [13.451, 12.372, 5.241], [10.163, 12.284, 4.997], [5.452, 5.941, 4.795], [5.614, 1.604, 7.709], [9.237, 8.888, 8.11], [12.333, 13.482, 11.156], [12.741, 11.328, 14.157], [8.808, 11.876, 0.946], [4.604, 8.107, 8.368], [5.011, 7.712, 2.012], [5.273, 2.469, 13.102], [8.853, 6.451, 2.22], [5.741, 0.202, 2.057], [14.032, 3.934, 8.178], [0.037, 8.284, 0.112], [12.872, 7.595, 8.051], [1.396, 14.108, 2.548], [3.462, 4.619, 7.655], [6.183, 4.125, 1.654], [0.312, 8.263, 4.712], [10.908, 1.929, 5.514], [8.225, 2.697, 3.54], [6.705, 13.622, 5.18], [4.512, 2.149, 4.745], [11.173, 9.379, 3.227], [13.492, 4.795, 1.172], [2.544, 4.988, 0.176], [4.101, 9.675, 5.047], [5.813, 4.755, 10.423], [8.4, 4.308, 12.677], [11.583, 0.059, 2.091], [8.368, 4.59, 8.562], [7.383, 10.115, 4.006], [2.161, 8.869, 11.214], [2.732, 2.662, 10.682], [8.336, 1.659, 10.355], [8.682, 1.408, 0.471], [10.531, 10.166, 11.663], [12.193, 11.244, 8.35], [0.589, 5.509, 11.516], [0.062, 2.065, 5.535], [8.337, 12.242, 9.342], [1.773, 4.754, 4.124], [11.801, 2.994, 11.201], [5.6, 6.974, 12.906]]}}, "run_times": ["melt and quench on a learned NEP in LAMMPS, and an anneal on PET-MAD-S 1.6, 6 runs (98 to 102 atoms): 1,260 to 1,332 s each on 4 vCPUs (AMD EPYC).", "r²SCAN+rVV10 relaxation in VASP, 6 runs (98 to 102 atoms): 461 to 2,038 s each on 16 vCPUs (AMD EPYC, Intel Xeon).", "r²SCAN response to a field in VASP, 4 runs (98 to 102 atoms): 2,029 to 3,194 s each on 16 vCPUs (AMD EPYC).", "r²SCAN+rVV10 force constants in VASP, 4 runs (98 to 102 atoms): 377 to 1,519 s each on 16 vCPUs (AMD EPYC, Intel Xeon).", "r²SCAN+rVV10 elastic constants in VASP, 6 runs (98 to 102 atoms): 748 to 1,019 s each on 16 vCPUs (AMD EPYC, Intel Xeon).", "HSE06 levels in VASP, 4 runs (98 to 102 atoms): 144 to 287 s each on 16 vCPUs (AMD EPYC, Intel Xeon).", "r²SCAN optical spectrum in VASP, 4 runs (98 to 102 atoms): 433 to 695 s each on 16 vCPUs (AMD EPYC)."]}